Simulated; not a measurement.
{"formula": "CsKNiI4", "space_group": "P2_1/m", "property": "relaxed structure and formation energy", "method": {"name": "r²SCAN+U+rVV10 (U = 2.4 eV on Ni)", "program": "our DFT code", "known_error": "On oxides and halides with a U in our tests, it missed measured formation enthalpies by 0.03 eV per atom and volumes by 2% on average. Its competing phases and elements may have used any of our builds. Put on one zero, their energies agreed within 0.13 meV per atom in nine of ten, but about one magnetic run in fifty ended in another state."}, "notes": ["A learned potential took the relaxation's first steps, and DFT finished it. No distortion of lower symmetry was looked for, except any that an order of spins or orbitals brings, so the crystal may be unstable against one.", "The values with spin–orbit coupling rest on a further run, with no atom moved and the spins started along c. All the others leave it out. In our tests on six compounds, our DFT code and VASP differed by 0.01 eV per atom on average in the coupling's effect on the formation energy.", "The hull is built from a list of measured and predicted phases of these elements, in the same method. Most of those were relaxed by a learned potential and then loosely by DFT, which in a few left the potential's cell as it was.", "The energies of the metals with a U, and of O₂, F₂ and Cl₂, each have a shift that is fitted to measured formation enthalpies.", "A label such as I1 counts that element's sites, in the structure's order.", "The formation energy is relative to bcc Cs, bcc K, Ni's fitted energy and solid I₂.", "Our list of phases has no other structure of this formula, so none was compared.", "Its gap is called direct or indirect in the zone of the magnetic cell, which is twice as large as the crystal's primitive cell and folds its bands.", "In our tests on five chlorides and bromides, the gap in r²SCAN with a U was up to 1.5 eV too narrow.", "With spin–orbit coupling a gap in r²SCAN+U+rVV10 is usually too narrow, so it needn't be nearer the real one than the gap without.", "r²SCAN+U+rVV10 can choose the wrong magnetic order, or give one to a crystal that really has none."], "caution": "Some of these results are doubtful; see the notes after them.", "structure": {"cell": {"a": 7.11, "b": 8.001, "c": 10.509, "beta": 105.25}, "sites": [["Cs", "2e", 0.1998, 0.25, 0.4223], ["K", "2e", 0.654, 0.25, 0.9579], ["Ni", "2e", 0.0992, 0.25, 0.8019], ["I", "2e", 0.1706, 0.25, 0.0559], ["I", "2e", 0.7618, 0.25, 0.6339], ["I", "4f", 0.2871, -0.0053, 0.7476]], "relaxed_in": "r²SCAN+U+rVV10 (U = 2.4 eV on Ni)", "before_relaxation": {"source": "a calculated one from the Alexandria database", "space_group": "P2_1/m", "cell": {"a": 7.489, "b": 8.207, "c": 10.822, "beta": 108.83}, "sites": [["Cs", "2e", 0.1921, 0.25, 0.4285], ["K", "2e", 0.667, 0.25, 0.9523], ["Ni", "2e", 0.0911, 0.25, 0.8096], ["I", "2e", 0.1839, 0.25, 0.0583], ["I", "2e", 0.7641, 0.25, 0.6347], ["I", "4f", 0.2691, 0.0038, 0.7573]]}}, "values": {"formation_energy_eV_per_atom": -1.091, "energy_above_hull_meV_per_atom": 30, "band_gap_eV": 1.81, "gap_is_direct": false, "least_direct_gap_eV": 1.84, "density_g_per_cm3": 4.25, "volume_Å3_per_atom": 41.2, "magnetic_order": "antiferromagnetic", "kind_of_order_is_decided_in_this_method": true, "net_moment_μB_per_formula_unit": 0.0, "formation_energy_with_spin_orbit_eV_per_atom": -1.077, "band_gap_with_spin_orbit_eV": 1.62, "dimensions_of_bonding": 3, "is_polar": false, "nearest_neighbours_Å": {"Ni–I": 2.58, "K–I": 3.54, "Cs–I": 3.8}, "neighbours": {"Cs": "9 I at 3.80 to 4.28 Å and 1 Ni at 4.23 Å [2 more I at 4.87 Å]", "K": "9 I at 3.54 to 4.20 Å and 2 Ni at 3.85 and 3.93 Å", "Ni": "4 I (2 at 2.58 and 2 at 2.59 Å) [NiI₄ tetrahedron, angles 104 to 127°]", "I1": "1 Ni at 2.58 Å, 4 K (1 at 3.54, 1 at 3.84 and 2 at 4.20 Å) and 1 Cs at 3.80 Å", "I2": "1 Ni at 2.58 Å, 1 K at 3.68 Å and 4 Cs (1 at 4.03, 2 at 4.06 and 1 at 4.28 Å)", "I3": "1 Ni at 2.59 Å, 2 K at 3.58 and 3.59 Å and 2 Cs at 3.89 and 3.97 Å"}, "lowest_mixture_of_other_formulas": [{"formula": "CsNiI3", "space_group": "P6_3/mmc", "share_of_atoms": 0.714, "formation_energy_eV_per_atom": -0.891}, {"formula": "KI", "space_group": "Fm-3m", "share_of_atoms": 0.286, "formation_energy_eV_per_atom": -1.693, "structure_is_from": "the Materials Project"}], "energy_above_that_mixture_meV_per_atom": 30}, "notes_on_the_results": {"notes": ["Occupations of the d shells' natural orbitals, out of 1 for each spin, with U = 2.4 eV on Ni: Ni, majority 1.00 × 5 and minority 1.00 × 2, 0.99, 0.22, 0.21.", "The electrons with a U may settle in several states, and this is the lowest that a search found in this cell.", "Its band edges weren't searched for again with spin–orbit coupling, so its gap with that may be too wide."]}, "run_times": {"relaxation_and_ground_state": ["The learned potential PET-OMat, first guess at the structure, which DFT may not use (14 atoms): 13 s on 4 vCPUs (AMD EPYC).", "Our DFT code, r²SCAN+U+rVV10 single point, 16 runs (spin-polarised): from 7 s (14 atoms, 20 k-points) to 13 s (28 atoms, 12 k-points, light settings) on 16 vCPUs (AMD EPYC), summing to 2.6 min.", "Our DFT code, r²SCAN+U+rVV10 single point (14 atoms, 24 k-points, light settings): 8 s on 4 vCPUs (AMD EPYC).", "Our DFT code, r²SCAN+U+rVV10 search for the lowest filling of the orbitals (14 atoms, 6 k-points, spin-polarised, light settings): 3.2 min on 4 vCPUs (AMD EPYC).", "Our DFT code, r²SCAN+U+rVV10 search for the lowest filling of the orbitals (28 atoms, 3 k-points, spin-polarised, light settings): 19 s on 16 vCPUs (AMD EPYC).", "Our DFT code, r²SCAN+U+rVV10 relaxation, 4 runs (spin-polarised): from 20 s (14 atoms, 80 k-points, 2 steps) to 46 s (28 atoms, 40 k-points, 3 steps) on 16 vCPUs (AMD EPYC), summing to 1.9 min.", "Our DFT code, r²SCAN+U+rVV10 single point with band energies, 3 runs (28 atoms, spin-polarised): from 19 s (9 k-points, bands at 12 k-points) to 68 s (40 k-points, bands at 49 k-points) on 16 vCPUs (AMD EPYC), summing to 2.1 min.", "Our DFT code, r²SCAN+U+rVV10+SOC single point with band energies (28 atoms, 9 k-points, bands at 12 k-points): 72 s on 16 vCPUs (AMD EPYC).", "Together these used 2.4 vCPU-hours."]}}